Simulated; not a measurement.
{"capacitor": "A film of tetragonal (P4mm) PbZr₀.₅Ti₀.₅O₃ (001), 16 cation planes thick, ending in (Zr,Ti)O₂ below and PbO above, at the polar bulk's lattice, between TiC(001) electrodes", "model": "It's a periodic stack at 0 K, which starts as one domain with abrupt, coherent interfaces, though the search may move their outermost anions. One slab of the electrode joins the film's top to the next image's bottom, which shorts the capacitor. The cell's area is 31.8 Å², each plane has 2 of the film's cations, and the electrodes are strained onto it. The alloy is one ordered arrangement, with the same composition in every layer, so its gap can differ from a random alloy's. All but three planes at each face of the film move sideways as one, so in its middle the octahedra can't tilt, nor the film polarise in its plane. Each electrode is centred on the fourfold axis of a simple perovskite's cell, and the stack is held to whatever symmetry it has.", "method": "Plane-wave PAW DFT in VASP 6.6.1 at 520 eV, with 6 irreducible k-points, Gaussian smearing of 0.15 eV and no spin. For each face the learned potential PET-MAD proposed structures, from the registries that keep a simple perovskite's fourfold axis, at one orientation of the electrode. The whole stack's atoms and its third cell vector were then relaxed in r²SCAN+rVV10, with PET-MAD proposing the steps. Every other method is a single point on that structure. A barrier is the distance from the Fermi level to the film's band edge, extrapolated to its outermost cations along the straight line of the electrostatic potential at its middle's atoms, whose slope is the field. In a polar (001) fluorite that line is fitted with a tail from each face, which falls to 31% a plane, so its field is the one that the middle would have without the faces' distortions. r²SCAN+rVV10's edges are those of a crystal that repeats the film's middle, on a Γ-centred mesh and without spin–orbit coupling. Each other method's edges are those, moved by its difference from r²SCAN+rVV10 in the bulk. r²SCAN+rVV10, PBEsol, LDA and RPBE, whose gaps are too small, are each self-consistent in the whole stack, as is TASK, whose gap is wider. The values with HSE06's edges keep r²SCAN+rVV10's potential and Fermi level in the stack. HSE06's shift of the bulk's edges is calculated with the PAW file Pb_d, and everything else with Pb_d_GW. The polarisation is the Berry phase of the crystal that repeats the middle, and the displacement field adds the electrons' response to the film's field, by PBEsol's optical permittivity. A layer's offset is null where it lacks a fifth or more of the bulk's anions. A contact is a pair within 1.2 times the sum of its covalent radii, and isn't a bond where anions lie between two metals.", "known_errors": "These ideal interfaces miss our marks against measured ones, which are rough, oxidised and full of defects. Our 52 barriers with HSE06's edges are a mean of 0.6 eV (28%) off, counting three that we couldn't calculate as wholly wrong, and their changes between electrodes 0.47 eV (94%), with 71% of signs right. In GaN the Fermi level always came out too near the valence band, by up to 1.2 eV. In our own tests, HSE06 in the whole stack differed from its edges alone by a mean of 0.15 eV, and by up to 0.7 (25%). An electrode twice as thick moved two stacks' barriers by up to 0.07 eV (3%), and Quantum ESPRESSO matched VASP's PBEsol barriers to a mean of 0.01 eV (under 1%). The barriers' changes on switching also miss our mark. Eight are a mean of 0.7 eV (130%) from measured ones, which is worse than guessing no change. SrRuO₃'s screening length on BaTiO₃ is 2.1 and 3.4 times two measured ones. An electrode twice as thick moved two stacks' changes by 0.05 eV (14 and 10%). The four built-in voltages that we checked against measurements were a mean of 1.3 V (about 190%) off, and two had the wrong sign. These energies have no measured values to be checked against. Faces of nearly the same energy can have very different barriers, and the search can miss a lower one. Between HfO₂, Hf₀.₅Zr₀.₅O₂ and ZrO₂ on one electrode, beyond the usual shift between those films, 30% of the barriers differed by over 0.25 eV (14% of their mean), and the worst by 2.5 eV, which can reverse the change on switching. So such a difference may come from the face that was found, and not from the film or electrode.", "numerical_checks": {"polarised_upwards": "The relaxation took 8 DFT points, and left a largest force of 0.029 eV/Å. A single point with spin ended with no moment over 0.05 µB. A finer k-mesh moves PBEsol's barriers by up to 0.068 eV (2.9% of its gap), and the voltage across the film from -0.982 to -0.912 V (by 7%).", "polarised_downwards": "The relaxation took 10 DFT points, and left a largest force of 0.017 eV/Å. A single point with spin ended with no moment over 0.05 µB. A finer k-mesh moves PBEsol's barriers by up to 0.021 eV (0.9% of its gap), and the voltage across the film from 1.443 to 1.481 V (by 3%)."}, "doubts": ["The electrode is strained by up to 7.7%.", "Some of these results are doubtful; see the notes after them."], "the_film's_bulk": {"lattice": "stress-free", "atoms_in_its_cell": 10, "that_cell's_r²SCAN+rVV10_edges_A": [5.64, 5.64, 4.257], "angles_deg": [90.0, 90.0, 90.0], "gaps_eV": {"r²SCAN+rVV10": 2.8, "PBEsol": 2.39, "LDA": 2.34, "RPBE": 2.49, "TASK": 3.41, "HSE06": 3.51}, "the_polar_phase's_r²SCAN+rVV10_polarisation_across_the_film_uC_per_cm2": 84.5, "its_PBEsol_optical_permittivity": 6.25}, "the_electrodes": {"crystal": "rock-salt TiC", "face": "TiC(001)", "r²SCAN+rVV10_bulk_a_b_c_A": [4.319, 4.319, 4.319], "principal_strains_to_fit_the_film_percent": [-7.7, -7.7], "atomic_planes": 5, "atoms_in_its_first_plane": {"C": 4, "Ti": 4}}, "on_switching": {"about": "Each electrode starts from one registry in both polarities, but this stack has no rotation axis to hold it, so its faces can slide and distort as they relax. The effective screening length is ε₀ times the barrier's change over the displacement field's, and is negative where that bonding outweighs the imperfect screening.", "the_bottom_electrode": {"electron_barrier_with_the_polarisation_pointing_away_less_towards_it_eV": {"the_methods_agree_in_sign": "yes", "PBEsol_on_a_finer_k-mesh": 0.92}}, "the_top_electrode": {"electron_barrier_with_the_polarisation_pointing_away_less_towards_it_eV": {"the_methods_agree_in_sign": "yes"}}, "mean_of_the_two_electron_barriers_upwards_less_downwards_eV": {"r²SCAN+rVV10": -0.34, "PBEsol": -0.31, "LDA": -0.29, "RPBE": -0.32, "TASK": -0.43, "the_methods_agree_in_sign": "yes"}, "energy_polarised_upwards_less_downwards_J_per_m2": {"r²SCAN+rVV10": 0.39, "PBEsol": 0.43, "LDA": 0.48, "RPBE": 0.26, "the_methods_agree_in_sign": "yes", "PBEsol_on_a_finer_k-mesh": 0.4}, "r²SCAN+rVV10_voltage_on_the_top_electrode_that_would_make_both_equally_stable_to_first_order_V": -0.27}, "polarised_upwards": {"outcome": "It stays polar, with 90% of the bulk's polarisation across its middle.", "between_the_outermost_cation_planes_A": 31.8, "barriers_at_the_bottom_and_top_eV": {"HSE06's edges on r²SCAN+rVV10's line-up": {"for_electrons": [1.28], "for_holes": [2.25, 3.43]}, "r²SCAN+rVV10": {"for_electrons": [0.97, -0.2], "for_holes": [1.85, 3.02]}, "PBEsol": {"for_electrons": [0.78, -0.2], "for_holes": [1.63, 2.61]}, "LDA": {"for_electrons": [0.73, -0.21], "for_holes": [1.62, 2.57]}, "RPBE": {"for_electrons": [0.84, -0.21], "for_holes": [1.67, 2.72]}, "TASK": {"for_electrons": [1.23, -0.26], "for_holes": [2.2, 3.68]}, "PBEsol_on_a_finer_k-mesh": {"for_electrons": [0.78, -0.13], "for_holes": [1.63, 2.54]}}, "r²SCAN+rVV10_in_the_middle": {"upward_polarisation_of_its_structure_at_no_field_uC_per_cm2": 75.8, "upward_displacement_field_uC_per_cm2": 73.8, "strain_across_the_film_percent": -0.8}, "r²SCAN+rVV10_cation_planes_from_the_bottom": {"height_A": [0.0, 2.3, 4.24, 6.55, 8.46, 10.77, 12.69, 15.0, 16.91, 19.22, 21.13, 23.44, 25.35, 27.63, 29.52, 31.8], "cations'_offset_above_their_layer's_anions_A": [0.37, 0.41, 0.33, 0.42, 0.32, 0.42, 0.32, 0.42, 0.32, 0.42, 0.32, 0.42, 0.32, 0.39, 0.31, 0.34], "that_offset_in_the_bulk_A": [0.36, 0.48, 0.36, 0.48, 0.36, 0.48, 0.36, 0.48, 0.36, 0.48, 0.36, 0.48, 0.36, 0.48, 0.36, 0.48], "states_at_the_Fermi_level_per_eV_and_cation": [0.0067, 0.00021, 0.00011, 1.4e-05, 2.7e-06, 1.8e-06, 5.7e-07, 3.5e-06, 1.2e-05, 6.2e-05, 0.0006, 0.0014, 0.043, 0.019, 0.18, 0.29], "cations'_mean_Bader_charge_e": [2.4, 1.4, 2.46, 1.4, 2.46, 1.4, 2.46, 1.4, 2.46, 1.4, 2.46, 1.4, 2.46, 1.4, 2.46, 1.02]}, "r²SCAN+rVV10_interfaces": {"bottom": {"outermost_cations_to_the_electrode's_first_plane_A": 2.46, "that_plane's_buckling_A": 0.26, "outermost_non-metals'_heights_beyond_those_cations_A": {"O": [0.36, 0.37, 0.37, 0.37]}, "contacts_from_the_film_to_the_electrode": [{"pair": "O–Ti", "per_nm2": 12.6, "shortest_and_mean_A": [2.0, 2.01]}, {"pair": "Zr–C", "per_nm2": 3.1, "shortest_and_mean_A": [2.47, 2.47]}, {"pair": "Ti–C", "per_nm2": 3.1, "shortest_and_mean_A": [2.51, 2.51]}, {"pair": "Ti–Ti", "per_nm2": 12.6, "shortest_and_mean_A": [3.08, 3.09]}, {"pair": "Zr–Ti", "per_nm2": 12.6, "shortest_and_mean_A": [3.1, 3.11]}], "Bader_charge_of_the_electrode's_nearer_half_e_per_nm2": 1.85, "outermost_non-metals'_mean_Bader_charges_e": {"O": -1.27}, "search": "Of 8 structures relaxed on PET-MAD, no other was distinct and low enough to try in DFT."}, "top": {"outermost_cations_to_the_electrode's_first_plane_A": 2.46, "that_plane's_buckling_A": 0.86, "outermost_non-metals'_heights_beyond_those_cations_A": {"O": [-0.52, -0.16]}, "contacts_from_the_film_to_the_electrode": [{"pair": "O–Ti", "per_nm2": 3.1, "shortest_and_mean_A": [2.05, 2.05]}, {"pair": "Pb–C", "per_nm2": 6.3, "shortest_and_mean_A": [2.65, 2.65]}, {"pair": "Pb–Ti", "per_nm2": 18.9, "shortest_and_mean_A": [2.82, 3.2]}], "Bader_charge_of_the_electrode's_nearer_half_e_per_nm2": 0.41, "outermost_non-metals'_mean_Bader_charges_e": {"O": -1.24}, "search": "Of 8 structures relaxed on PET-MAD, no other was distinct and low enough to try in DFT."}}, "r²SCAN+rVV10_structure": {"formula": "Ti28O48Zr8Pb16C20", "cell_A": [[5.64, 0.0, 0.0], [0.0, 5.64, 0.0], [1.41, -1.41, 46.033]], "only_these_atoms_are_printed": "those from 0.7 Å inside the outermost cations' planes to 3.7 Å outside", "atoms_x_y_z_A": "C 0.05 5.59 -2.62; C 2.87 2.77 -2.62; C 0.04 2.78 -2.52; C 2.86 5.60 -2.46; Ti 4.28 4.18 -2.39; Ti 1.45 1.37 -2.39; Ti 1.45 4.18 -2.36; Ti 4.28 1.37 -2.36; O 1.41 4.14 -0.37; O 1.41 1.41 -0.37; O 4.32 1.41 -0.37; O 4.31 4.15 -0.36; Ti 0.03 2.79 -0.01; Zr 2.86 5.60 0.01; O 0.02 2.80 31.28; O 2.87 5.59 31.63; Pb 5.38 0.46 31.80; Pb 2.36 3.08 31.80; Ti 2.87 5.59 33.69; C 1.46 4.15 34.04; C 4.31 1.36 34.04; C 1.49 1.33 34.28; C 4.26 4.20 34.37; Ti 0.05 2.77 34.52; Ti 0.06 5.57 34.55; Ti 2.89 2.76 34.55"}}, "polarised_downwards": {"outcome": "It stays polar, with 85% of the bulk's polarisation across its middle.", "between_the_outermost_cation_planes_A": 31.27, "barriers_at_the_bottom_and_top_eV": {"HSE06's edges on r²SCAN+rVV10's line-up": {"for_electrons": [0.25, 1.81], "for_holes": [3.29, 1.73]}, "r²SCAN+rVV10": {"for_electrons": [-0.05, 1.5], "for_holes": [2.88, 1.33]}, "PBEsol": {"for_electrons": [-0.12, 1.32], "for_holes": [2.54, 1.1]}, "LDA": {"for_electrons": [-0.16, 1.26], "for_holes": [2.53, 1.11]}, "RPBE": {"for_electrons": [-0.11, 1.37], "for_holes": [2.62, 1.15]}, "TASK": {"for_electrons": [0.03, 1.8], "for_holes": [3.41, 1.63]}, "PBEsol_on_a_finer_k-mesh": {"for_electrons": [-0.14, 1.34], "for_holes": [2.56, 1.08]}}, "r²SCAN+rVV10_in_the_middle": {"upward_polarisation_of_its_structure_at_no_field_uC_per_cm2": -71.9, "upward_displacement_field_uC_per_cm2": -69.1, "strain_across_the_film_percent": -1.1}, "r²SCAN+rVV10_cation_planes_from_the_bottom": {"height_A": [0.0, 1.78, 4.14, 6.05, 8.35, 10.27, 12.56, 14.48, 16.77, 18.69, 20.98, 22.9, 25.19, 27.1, 29.39, 31.27], "cations'_offset_above_their_layer's_anions_A": [-0.17, -0.46, -0.29, -0.4, -0.3, -0.4, -0.3, -0.4, -0.3, -0.4, -0.3, -0.39, -0.3, -0.4, -0.28, -0.42], "that_offset_in_the_bulk_A": [-0.36, -0.48, -0.36, -0.48, -0.36, -0.48, -0.36, -0.48, -0.36, -0.48, -0.36, -0.48, -0.36, -0.48, -0.36, -0.48], "states_at_the_Fermi_level_per_eV_and_cation": [0.14, 0.0086, 0.0077, 0.00082, 0.00033, 5.5e-05, 2e-05, 4.1e-06, 1.2e-06, 7.9e-07, 3.8e-07, 8e-06, 1.4e-05, 0.00014, 0.00048, 0.0045], "cations'_mean_Bader_charge_e": [2.31, 1.39, 2.47, 1.4, 2.47, 1.4, 2.47, 1.4, 2.47, 1.4, 2.47, 1.4, 2.47, 1.4, 2.47, 1.33]}, "r²SCAN+rVV10_interfaces": {"bottom": {"outermost_cations_to_the_electrode's_first_plane_A": 2.26, "that_plane's_buckling_A": 0.28, "outermost_non-metals'_heights_beyond_those_cations_A": {"O": [-0.18, -0.18, -0.16, -0.16]}, "contacts_from_the_film_to_the_electrode": [{"pair": "Ti–C", "per_nm2": 3.1, "shortest_and_mean_A": [2.0, 2.0]}, {"pair": "Zr–C", "per_nm2": 3.1, "shortest_and_mean_A": [2.18, 2.18]}, {"pair": "O–Ti", "per_nm2": 12.6, "shortest_and_mean_A": [2.47, 2.49]}, {"pair": "Ti–Ti", "per_nm2": 12.6, "shortest_and_mean_A": [3.02, 3.02]}, {"pair": "Zr–Ti", "per_nm2": 12.6, "shortest_and_mean_A": [3.09, 3.09]}], "Bader_charge_of_the_electrode's_nearer_half_e_per_nm2": -0.98, "outermost_non-metals'_mean_Bader_charges_e": {"O": -1.29}, "search": "Of 8 structures relaxed on PET-MAD, no other was distinct and low enough to try in DFT."}, "top": {"outermost_cations_to_the_electrode's_first_plane_A": 2.78, "that_plane's_buckling_A": 0.96, "outermost_non-metals'_heights_beyond_those_cations_A": {"O": [0.41, 0.43]}, "contacts_from_the_film_to_the_electrode": [{"pair": "O–Ti", "per_nm2": 6.3, "shortest_and_mean_A": [1.82, 1.83]}, {"pair": "Pb–Ti", "per_nm2": 25.2, "shortest_and_mean_A": [3.2, 3.49]}], "Bader_charge_of_the_electrode's_nearer_half_e_per_nm2": 2.35, "outermost_non-metals'_mean_Bader_charges_e": {"O": -1.27}, "search": "Of 8 structures relaxed on PET-MAD, no other was distinct and low enough to try in DFT."}}, "r²SCAN+rVV10_structure": {"formula": "O48Pb16Ti28Zr8C20", "cell_A": [[5.64, 0.0, 0.0], [0.0, 5.64, 0.0], [1.41, -1.41, 45.689]], "only_these_atoms_are_printed": "those from 0.7 Å inside the outermost cations' planes to 3.7 Å outside", "atoms_x_y_z_A": "Ti 4.22 4.23 -2.33; Ti 1.40 1.42 -2.33; C 5.63 0.01 -2.32; C 2.81 2.83 -2.32; Ti 1.40 4.23 -2.31; Ti 4.22 1.42 -2.31; C 2.81 0.01 -2.14; C 5.63 2.83 -2.04; Ti 5.63 2.82 -0.05; Zr 2.82 0.00 0.05; O 4.27 1.46 0.16; O 1.36 4.19 0.16; O 4.27 4.18 0.18; O 1.36 1.46 0.18; Pb 0.03 5.55 31.27; Pb 2.91 2.79 31.27; O 2.82 0.00 31.68; O 5.58 2.88 31.70; Ti 5.63 2.83 33.52; Ti 2.81 0.01 33.53; C 1.40 1.42 34.11; C 1.40 4.24 34.11; C 4.22 1.42 34.11; C 4.22 4.24 34.12; Ti 5.63 0.01 34.47; Ti 2.81 2.83 34.47"}}, "notes_on_the_results": {"doubts": ["With the film polarised upwards, in r²SCAN+rVV10 a band edge at a face is past the Fermi level, so carriers have spilled into the film. ", "With the film polarised downwards, in r²SCAN+rVV10 a band edge at a face is past the Fermi level, so carriers have spilled into the film. "]}, "run_times": ["r²SCAN+rVV10 relaxation of the film's bulk crystal in VASP (10 atoms): 1,257 s on 32 vCPUs (AMD EPYC).", "r²SCAN+rVV10, PBEsol, LDA, RPBE, TASK band edges of the film's bulk crystal in VASP (10 atoms): 85 s on 32 vCPUs (Intel Xeon).", "r²SCAN+rVV10, HSE06 band edges of the film's bulk crystal in VASP (10 atoms): 693 s on 32 vCPUs (Intel Xeon).", "r²SCAN+rVV10 Berry phases and PBEsol optical permittivity of the film's bulk crystal in VASP (10 atoms): 936 s on 32 vCPUs (AMD EPYC).", "r²SCAN+rVV10 relaxation of an electrode's bulk crystal in VASP (8 atoms): 642 s on 16 vCPUs (AMD EPYC).", "search for an interface's structure with the learned potential PET-MAD, 4 runs (74 to 76 atoms): 38 to 44 s each on 8 vCPUs (AMD EPYC, Intel Xeon).", "first relaxation of a capacitor with the learned potential PET-MAD, 2 runs (120 atoms): 28 to 37 s each on 8 vCPUs (AMD EPYC).", "r²SCAN+rVV10 relaxation of a capacitor in VASP, with steps from PET-MAD, 3 runs (120 atoms): 4,306 to 8,819 s each on 32 vCPUs (AMD EPYC, Intel Xeon).", "r²SCAN+rVV10 single point of a capacitor in VASP, with Bader charges by critic2, 2 runs (120 atoms): 1,718 to 2,268 s each on 32 vCPUs (AMD EPYC).", "PBEsol, LDA, RPBE single points of a capacitor in VASP, 2 runs (120 atoms): 2,134 to 2,262 s each on 32 vCPUs (AMD EPYC).", "PBEsol single point of a capacitor in VASP, 2 runs (120 atoms): 2,170 to 2,749 s each on 32 vCPUs (AMD EPYC, Intel Xeon).", "r²SCAN+rVV10 single point of a capacitor with spin in VASP, 2 runs (120 atoms): 3,714 to 4,229 s each on 32 vCPUs (AMD EPYC, Intel Xeon).", "TASK single point of a capacitor in VASP, 2 runs (120 atoms): 2,082 to 2,552 s each on 32 vCPUs (AMD EPYC, Intel Xeon).", "r²SCAN+rVV10 band edges and Berry phase of a crystal that repeats the film's middle in VASP, 2 runs (10 atoms): 109 to 117 s each on 32 vCPUs (AMD EPYC, Intel Xeon)."]}